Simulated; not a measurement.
{"formula": "CH3O3PSn", "space_group": "P2_1/c", "property": "phonon spectrum", "method": {"name": "harmonic phonons by finite displacements in r²SCAN+rVV10", "program": "The DFT code for the forces and phonopy 4.13 for the interpolation, with our own scripts for the force constants and sums", "known_error": "In our tests of r²SCAN on insulators without moments, the highest optical frequency at Γ, without any longitudinal shift, was typically 1.3% from the measured one (91 crystals) and the entropy at 298 K 1.2% (62), with nine in ten within about 6 and 4%, but one soft polar mode was 30% too low."}, "notes": ["The force constants are from frozen waves at 8 distinct wavevectors, on a superlattice that is at least 9 Å across. One further wave was calculated apart, and the interpolation doesn't use it.", "The LO–TO splitting is from Born charges and ε∞ found by perturbation theory with r²SCAN.", "The sums over the modes are given whether or not the crystal survives to each temperature, and leave out anharmonicity and thermal expansion.", "An instability between the calculated wavevectors could be missed, as could a weak one to a uniform strain.", "The Debye temperature is that of a Debye spectrum with the same mean frequency, and can lie far from the usual one, which rests on the sound waves.", "Wavevectors q are in the reciprocal axes of the conventional cell.", "The values leave out spin–orbit coupling.", "The remaining notes are on the crystal's structure and ground state.", "The gap in r²SCAN+rVV10 is typically 20 to 30% too narrow, by our tests."], "caution": "Some of these results are doubtful; see the notes after them.", "structure": {"cell": {"a": 4.56, "b": 15.077, "c": 6.539, "beta": 100.24}, "sites": [["Sn", "4e", 0.0681, 0.1617, 0.2743], ["H", "4e", 0.2978, 0.5372, 0.6154], ["H", "4e", 0.366, 0.0276, 0.7013], ["H", "4e", 0.3891, 0.1047, 0.9106], ["C", "4e", 0.4882, 0.5738, 0.6996], ["P", "4e", 0.3633, 0.6581, 0.8548], ["O", "4e", 0.151, 0.7176, 0.7063], ["O", "4e", 0.2125, 0.6123, 0.0179], ["O", "4e", 0.3613, 0.212, 0.5409]], "relaxed_in": "r²SCAN+rVV10", "starting_structure": "a measured one from the Crystallography Open Database"}, "values": {"has_imaginary_modes": null, "highest_frequency_cm-1": 3118, "optical_frequencies_at_gamma_cm-1": [22, 29, 42, 57, 61, 69, 77, 88, 90, 119, 120, 120, 125, 125, 126, 141, 146, 154, 156, 168, 174, 189, 194, 195, 197, 219, 219, 222, 227, 236, 240, 242, 245, 257, 259, 261, 263, 352, 352, 359, 360, 395, 395, 417, 421, 464, 466, 473, 475, 499, 500, 502, 505, 531, 531, 534, 554, 776, 780, 783, 785, 890, 890, 900, 901, 907, 907, 910, 910, 977, 978, 981, 987, 1008, 1009, 1010, 1011, 1044, 1044, 1085, 1116, 1308, 1310, 1325, 1326, 1432, 1433, 1443, 1445, 1446, 1447, 1447, 1448, 3016, 3016, 3016, 3017, 3108, 3108, 3109, 3110, 3117, 3117, 3118, 3118], "frequencies_at_zone_boundary_cm-1": {"q = (0, 1/2, 0)": [15, 15, 19, 19, 29, 29, 60, 60, 73, 73, 90, 90, 119, 119, 123, 123, 126, 126, 146, 146, 155, 155, 172, 172, 191, 191, 197, 197, 220, 220, 224, 224, 239, 239, 245, 245, 258, 258, 262, 262, 353, 353, 360, 360, 395, 395, 419, 419, 464, 464, 474, 474, 500, 500, 505, 505, 531, 531, 553, 553, 779, 779, 784, 784, 890, 890, 900, 900, 907, 907, 910, 910, 979, 979, 990, 990, 1009, 1009, 1011, 1011, 1044, 1044, 1116, 1116, 1310, 1310, 1325, 1325, 1432, 1432, 1445, 1445, 1447, 1447, 1448, 1448, 3016, 3016, 3017, 3017, 3108, 3108, 3110, 3110, 3117, 3117, 3118, 3118], "q = (1/2, 0, 0)": [32, 46, 60, 61, 63, 65, 78, 82, 91, 92, 92, 92, 106, 108, 114, 115, 141, 145, 155, 155, 157, 159, 176, 182, 184, 188, 193, 194, 221, 223, 231, 235, 237, 239, 241, 242, 251, 251, 278, 280, 335, 337, 357, 358, 383, 384, 392, 394, 474, 474, 475, 475, 493, 497, 513, 518, 532, 533, 534, 535, 776, 779, 783, 784, 892, 893, 900, 901, 908, 908, 913, 913, 972, 976, 982, 984, 1016, 1019, 1038, 1039, 1069, 1074, 1103, 1106, 1310, 1310, 1328, 1329, 1434, 1434, 1434, 1434, 1439, 1440, 1440, 1440, 3017, 3017, 3018, 3018, 3109, 3109, 3109, 3109, 3117, 3117, 3117, 3117], "q = (0, 0, 1/2)": [38, 38, 49, 49, 55, 55, 60, 60, 78, 78, 81, 81, 118, 118, 121, 121, 130, 130, 133, 133, 169, 169, 174, 174, 186, 186, 191, 191, 220, 220, 223, 223, 239, 239, 241, 241, 273, 273, 276, 276, 357, 357, 359, 359, 403, 403, 410, 410, 468, 468, 469, 469, 501, 501, 508, 508, 533, 533, 538, 538, 778, 778, 782, 782, 890, 890, 900, 900, 908, 908, 909, 909, 985, 985, 989, 989, 1007, 1007, 1015, 1015, 1093, 1093, 1098, 1098, 1310, 1310, 1325, 1325, 1434, 1434, 1440, 1440, 1446, 1446, 1448, 1448, 3016, 3016, 3017, 3017, 3108, 3108, 3109, 3109, 3117, 3117, 3118, 3118], "q = (1/2, 1/2, 0)": [39, 39, 61, 61, 64, 64, 80, 80, 90, 90, 94, 94, 107, 107, 114, 114, 143, 143, 155, 155, 158, 158, 178, 178, 188, 188, 192, 192, 222, 222, 233, 233, 239, 239, 241, 241, 251, 251, 279, 279, 336, 336, 358, 358, 383, 383, 393, 393, 474, 474, 475, 475, 495, 495, 515, 515, 533, 533, 534, 534, 777, 777, 784, 784, 892, 892, 900, 900, 908, 908, 913, 913, 974, 974, 983, 983, 1017, 1017, 1039, 1039, 1071, 1071, 1104, 1104, 1310, 1310, 1328, 1328, 1434, 1434, 1434, 1434, 1439, 1439, 1440, 1440, 3017, 3017, 3018, 3018, 3109, 3109, 3109, 3109, 3117, 3117, 3117, 3117], "q = (0, 1/2, 1/2)": [44, 44, 44, 44, 55, 55, 59, 59, 78, 78, 81, 81, 119, 119, 120, 120, 131, 131, 132, 132, 171, 171, 171, 171, 189, 189, 189, 189, 221, 221, 222, 222, 240, 240, 240, 240, 272, 272, 277, 277, 357, 357, 359, 359, 406, 406, 407, 407, 468, 468, 468, 468, 501, 501, 507, 507, 535, 535, 537, 537, 778, 778, 782, 782, 890, 890, 900, 900, 909, 909, 909, 909, 986, 986, 987, 987, 1007, 1007, 1015, 1015, 1093, 1093, 1098, 1098, 1310, 1310, 1325, 1325, 1434, 1434, 1440, 1440, 1446, 1446, 1448, 1448, 3016, 3016, 3017, 3017, 3108, 3108, 3109, 3109, 3117, 3117, 3118, 3118], "q = (1/2, 1/2, 1/2)": [45, 45, 47, 47, 63, 63, 65, 65, 82, 82, 86, 86, 113, 113, 116, 116, 156, 156, 157, 157, 162, 162, 163, 163, 190, 190, 195, 195, 227, 227, 228, 228, 236, 236, 238, 238, 257, 257, 260, 260, 348, 348, 350, 350, 390, 390, 391, 391, 473, 473, 474, 474, 504, 504, 508, 508, 533, 533, 534, 534, 779, 779, 783, 783, 892, 892, 900, 900, 909, 909, 910, 910, 974, 974, 975, 975, 1028, 1028, 1031, 1031, 1083, 1083, 1088, 1088, 1312, 1312, 1328, 1328, 1434, 1434, 1437, 1437, 1437, 1437, 1439, 1439, 3017, 3017, 3018, 3018, 3108, 3108, 3110, 3110, 3117, 3117, 3117, 3117], "q = (1/2, 0, 1/2)": [46, 46, 47, 47, 61, 61, 66, 66, 82, 82, 86, 86, 113, 113, 116, 116, 155, 155, 158, 158, 162, 162, 164, 164, 189, 189, 195, 195, 226, 226, 229, 229, 236, 236, 238, 238, 258, 258, 259, 259, 348, 348, 350, 350, 389, 389, 391, 391, 473, 473, 474, 474, 503, 503, 509, 509, 533, 533, 534, 534, 779, 779, 783, 783, 892, 892, 900, 900, 909, 909, 910, 910, 974, 974, 975, 975, 1027, 1027, 1032, 1032, 1083, 1083, 1088, 1088, 1312, 1312, 1327, 1327, 1435, 1435, 1436, 1436, 1437, 1437, 1439, 1439, 3017, 3017, 3019, 3019, 3108, 3108, 3110, 3110, 3117, 3117, 3117, 3117]}, "dispersion_cm-1": {"(ζ, 0, 0)": {"ζ = 0": [0, 0, 0, 22, 29, 42, 57, 61, 69, 78, 88, 90, 119, 120, 120, 125, 126, "…", 3109, 3109, 3117, 3117, 3118, 3118], "ζ = 1/4": [30, 36, 43, 50, 63, 64, 69, 71, 81, 83, 86, 88, 113, 113, 114, "…", 3017, 3109, 3109, 3109, 3109, 3117, 3117, 3117, 3117], "ζ = 1/2": [32, 46, 60, 61, 63, 65, 78, 82, 91, 92, 92, 92, 106, 108, 114, "…", 3109, 3109, 3109, 3109, 3117, 3117, 3117, 3117]}, "(0, ζ, 0)": {"ζ = 0": [0, 0, 0, 22, 29, 42, 58, 61, 69, 77, 89, 90, 119, 120, 120, 125, 126, "…", 3109, 3110, 3117, 3117, 3118, 3118], "ζ = 1/4*": [8, 10, 14, 21, 26, 39, 59, 61, 71, 76, 89, 90, 119, 120, 121, "…", 3108, 3108, 3109, 3110, 3117, 3117, 3118, 3118], "ζ = 1/2": [15, 15, 19, 19, 29, 29, 60, 60, 73, 73, 90, 90, 119, 119, 123, 123, 126, 126, 146, 146, 155, 155, 172, 172, 191, 191, 197, 197, 220, 220, "…", 3017, 3017, 3108, 3108, 3110, 3110, 3117, 3117, 3118, 3118]}, "(0, 0, ζ)": {"ζ = 0": [0, 0, 0, 22, 29, 42, 57, 61, 69, 84, 88, 90, 119, 120, 120, 125, 126, "…", 3109, 3109, 3117, 3117, 3118, 3118], "ζ = 1/4*": [24, 30, 32, 39, 39, 45, 59, 63, 68, 77, 87, 91, 119, 120, 120, "…", 3109, 3109, 3117, 3117, 3118, 3118], "ζ = 1/2": [38, 38, 49, 49, 55, 55, 60, 60, 78, 78, 81, 81, 118, 118, 121, 121, 130, 130, 133, 133, 169, 169, 174, 174, 186, 186, 191, 191, 220, 220, "…", 3017, 3017, 3108, 3108, 3109, 3109, 3117, 3117, 3118, 3118]}}, "density_of_states": {"bin_width_cm-1": 200, "percent_of_modes": [25, 17, 12, 4, 11, 7, 4, 7, 0, 0, 0, 0, 0, 0, 0, 11]}, "mean_frequency_cm-1": 848, "mean_frequency_by_element_cm-1": {"Sn": 123, "H": 1585, "C": 708, "P": 605, "O": 481}, "debye_temperature_of_the_mean_frequency_K": 1628, "widest_gap_cm-1": 1567, "branch_groups": [{"branches": 28, "range_cm-1": [0, 199], "kinetic_energy_percent": {"Sn": 35, "O": 33, "C": 15}}, {"branches": 12, "range_cm-1": [218, 280], "kinetic_energy_percent": {"H": 36, "O": 31, "Sn": 13, "P": 10}}, {"branches": 4, "range_cm-1": [335, 366], "kinetic_energy_percent": {"O": 67}}, {"branches": 4, "range_cm-1": [383, 421], "kinetic_energy_percent": {"O": 78}}, {"branches": 4, "range_cm-1": [464, 475], "kinetic_energy_percent": {"O": 66, "P": 22}}, {"branches": 8, "range_cm-1": [493, 554], "kinetic_energy_percent": {"O": 70, "P": 15}}, {"branches": 4, "range_cm-1": [776, 785], "kinetic_energy_percent": {"C": 40, "P": 29, "O": 16, "H": 15}}, {"branches": 2, "range_cm-1": [890, 893], "kinetic_energy_percent": {"H": 67, "C": 22, "O": 11}}, {"branches": 6, "range_cm-1": [899, 913], "kinetic_energy_percent": {"H": 67, "C": 22, "O": 10}}, {"branches": 12, "range_cm-1": [971, 1116], "kinetic_energy_percent": {"O": 62, "P": 35}}, {"branches": 2, "range_cm-1": [1308, 1312], "kinetic_energy_percent": {"H": 78, "C": 21}}, {"branches": 2, "range_cm-1": [1325, 1329], "kinetic_energy_percent": {"H": 77, "C": 21}}, {"branches": 8, "range_cm-1": [1432, 1449], "kinetic_energy_percent": {"H": 96}}, {"branches": 4, "range_cm-1": [3016, 3019], "kinetic_energy_percent": {"H": 97}}, {"branches": 4, "range_cm-1": [3108, 3110], "kinetic_energy_percent": {"H": 91}}, {"branches": 4, "range_cm-1": [3117, 3118], "kinetic_energy_percent": {"H": 91}}], "zero_point_energy_meV_per_atom": 157.8, "vibrational_free_energy_meV_per_atom": {"50 K": 157, "100 K": 155, "200 K": 146, "298 K": 132, "600 K": 63, "1000 K": -72}, "vibrational_entropy_J_per_K_mol_atoms": {"50 K": 2.2, "100 K": 5.6, "200 K": 11.5, "298 K": 16.2, "600 K": 27.3, "1000 K": 37.4}, "isochoric_heat_capacity_J_per_K_mol_atoms": {"50 K": 3.2, "100 K": 6.5, "200 K": 10.6, "298 K": 13.3, "600 K": 18.2, "1000 K": 21.1}, "isochoric_specific_heat_at_298_K_J_per_g_K": 0.563, "mean_on_site_force_constant_N_per_m": {"Sn": 184, "H": 219, "C": 775, "P": 931, "O": 321}, "rms_displacement_along_one_axis_at_298_K_Å": null, "rms_displacement_along_one_axis_at_0_K_Å": null, "rms_displacement_by_axis_at_298_K_Å": null}, "ground_state": {"method": "r²SCAN+rVV10", "program": "dft", "energy_above_hull_meV_per_atom": 0, "magnetic_order": "none"}, "notes_on_the_results": {"notes": ["No mode is imaginary at the wavevectors that were calculated. Between them the interpolation dips to 33i cm⁻¹ in a few modes, which is probably its own error. Calculated directly at q = (1/4, 0, 0), where it gave 30i, the lowest mode is 30 cm⁻¹. At its other dips, calculated directly, the lowest mode is 32 cm⁻¹ at q = (1/6, 0, −1/3). The interpolation dips at q = (1/6, 1/3, 1/3) too, where there is no direct result.", "The mode of 15 cm⁻¹ at q = (0, 1/2, 0) is within the calculation's noise of zero, and so might be imaginary.", "The optical frequencies at Γ are without the shift of the longitudinal modes, which takes none above the highest.", "The zone's boundary is listed only where a wave doubles the cell. The softest mode there has 57% of its kinetic energy on Sn, 23% on O and 14% on P.", "The displacements are unsettled and may be far off, and the sums at 50 to 200 K are less sure than the rest, since they rest on the longest waves, which the interpolation makes too soft.", "The dispersion's lines are in the reciprocal axes of the conventional cell, and run from Γ up to the wave that doubles the primitive cell. A point with * is interpolated, which is least sure for the lowest branches, and can make a real mode imaginary. At ζ = 0 the longitudinal modes have their shift for that direction. On a superlattice under 10 Å across, a low mode with * can be off by half or more, as one was in our test of HfVGe. Here the interpolation may well make the lowest modes too soft. Only the lowest and the highest modes are listed, and … stands for the rest."]}, "run_times": {"this_property": ["r²SCAN+rVV10 single point, 306 runs: from 7 s (36 atoms, 24 k-points) to 87 s (216 atoms, 4 k-points) on 16 vCPUs, summing to 2.5 h.", "r²SCAN DFPT permittivity and Born charges with their ground state (36 atoms, 20 k-points, further k-points of its own for the field's response): 17 s on 16 vCPUs (AMD EPYC).", "phonopy, phonon spectrum and thermal properties from given force constants (36 atoms): 10 s on 4 vCPUs (AMD EPYC).", "phonopy, phonon density of states from given force constants (36 atoms): 5 s on 4 vCPUs (AMD EPYC).", "phonopy, phonon dispersion from given force constants (36 atoms): 2 s on 4 vCPUs (AMD EPYC).", "Together these used 40 vCPU-hours."]}}